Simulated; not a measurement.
{"formula": "RbAgScBr6", "space_group": "P312", "property": "band gap", "method": {"name": "HSE06, without phonons or spin–orbit coupling", "program": "The DFT code, with its own PAW data", "known_error": "We have no test on such magnets, and in our tests on 44 magnetic insulators of 3d metals HSE06 missed the measured gap by 0.7 eV on average."}, "notes": ["The remaining notes are on the crystal's structure and ground state.", "Without a U, r²SCAN+rVV10 can turn an insulating oxide or halide with moments into a metal.", "r²SCAN+rVV10 can give a metal moments that are too large, or that the real one lacks, and can choose the wrong order."], "caution": "The crystal's structure or ground state is in some doubt; see the notes after the results.", "values": {"band_gap_eV": 0.21, "gap_type": null, "least_direct_gap_eV": null, "sizes_of_the_largest_moments_within_atomic_spheres_μB": {"Ag": 0.3, "Br": 0.17}}, "structure": {"cell": {"a": 7.021, "c": 7.17}, "sites": [["Rb", "1a", 0, 0, 0], ["Ag", "1d", "1/3", "2/3", 0.5], ["Sc", "1f", "2/3", "1/3", 0.5], ["Br", "6l", 0.3888, 0.0102, 0.28]], "relaxed_in": "r²SCAN+rVV10", "starting_structure": "a calculated one from the Alexandria database"}, "ground_state": {"method": "r²SCAN+rVV10", "program": "dft", "energy_above_hull_meV_per_atom": 83, "band_gap_eV": 0.0, "magnetic_order": "ferromagnetic", "kind_of_order_is_decided_in_this_method": false}, "notes_on_the_results": {"notes": ["By itself the majority spin has a gap of 3.98 eV, and the minority spin one of 0.21.", "The band edges were sought over the whole zone, but the least direct gap wasn't.", "HSE06's state is the lowest that the DFT code found in a search among other orbitals, spin states and valences, in the ground state's cell and magnetic order.", "It lies 6.7 meV per atom below the state that HSE06 reaches without a search, which has no gap.", "Its electrons have less symmetry than the structure, which wasn't relaxed in that state.", "A distortion would probably widen the gap.", "The search can miss a lower state, and doesn't try orders of the charges or orbitals that need a larger cell.", "The gap is from a k-mesh of 64 points, and changes by under 1% on one of 216.", "The remaining notes are on the crystal's structure and ground state.", "The magnetic order is undecided, since the lowest states are too close to rank with confidence.", "The Ag ions lie on a symmetry axis and, by a rough count from the net moment, may have their d level partly filled. Uniform strains that split it led to no clearly lower state, but no run started from a Jahn–Teller distortion that alternates from ion to ion. So r²SCAN+rVV10 could have missed a gap that needs such a distortion, or an order of the orbitals or charges."]}, "run_times": {"this_property": ["HSE06 single point (9 atoms, 4×4×4 k-mesh, spin-polarised): 58 s on 16 vCPUs (Intel Xeon).", "HSE06 search for a lower state of the electrons (9 atoms, 4×4×4 k-mesh, spin-polarised): 8.8 min on 16 vCPUs (Intel Xeon).", "HSE06 single point with a search for the band edges (9 atoms, 4×4×4 k-mesh, spin-polarised): 56 s on 16 vCPUs (Intel Xeon).", "HSE06 single point with a search for the band edges, on a denser k-mesh (9 atoms, 6×6×6 k-mesh, spin-polarised): 3.0 min on 16 vCPUs (Intel Xeon).", "Together these used 3.6 vCPU-hours."]}}